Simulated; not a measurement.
{"formula": "Ni2PdSb6", "space_group": "P-31m", "property": "orbital make-up of the electronic states", "method": {"name": "r²SCAN, with Löwdin's projections of the states", "program": "our DFT code", "known_error": "In our tests on 61 crystals, our DFT code and VASP agreed within 0.05 eV on a centre and 1 point on a share nine times in ten, but another choice of orbitals often changes a share by 10 to 60% of itself, and typically moves a centre by 0.1 eV, or by 0.3 for an early metal's d and 0.7 for a metal's p."}, "notes": ["Our DFT code projects the states on free atoms' orbitals, made orthogonal by Löwdin's method, and our own script averages over energy, so counts and shares are approximate.", "A shell's centre is the mean energy of the middle 80% of its filled states, over all its element's atoms, and its marks are the means around their 10% and 90% points. Its count includes its share of the bonds, so a formally empty shell has one too.", "Energies are from the Fermi level, and states are counted down to −12 eV, or −17 for Sb 5s and Sb 5p. A shell may have gaps between its marks, so its centre is a mean and needn't be a level. Weight in a distant band can pull a mark far out, and the centre too.", "Densities of states are of both spins, and are converged to about 5%, except beside narrow peaks and in dips. Those at the Fermi level are averaged over about 0.1 eV, so beside a steep edge they take in its tail.", "The rest of the states lies in shells that aren't named, such as most elements' outer s, or in no orbital, as between the atoms. Most metals' empty p shells aren't projected on, so their neighbours' counts and shares take in part of that weight.", "These states are calculated without spin–orbit coupling, which would split Sb 5p."], "values": {"filled_shells": {"Ni 3d": {"electrons_per_atom": 8.9, "centre_eV": -2.6, "lower_mark_eV": -3.9, "upper_mark_eV": -1.6}, "Pd 4d": {"electrons_per_atom": 9.2, "centre_eV": -3.8, "lower_mark_eV": -5.4, "upper_mark_eV": -2.6}, "Sb 5s": {"electrons_per_atom": 1.7, "centre_eV": -9.42, "lower_mark_eV": -11.7, "upper_mark_eV": -4.3}, "Sb 5p": {"electrons_per_atom": 3.3, "centre_eV": -3.31, "lower_mark_eV": -7.1, "upper_mark_eV": -0.8}}, "states_at_the_fermi_level_per_eV_per_atom": 0.36, "mean_states_per_eV_per_atom_in_ranges_from_the_fermi_level": {"−1.5 to 0 eV": 0.46, "−0.3 to 0 eV": 0.32, "0 to 0.3 eV": 0.36, "0 to 1.5 eV": 0.42}, "shares_at_the_fermi_level_percent": {"Sb 5p": 56, "Ni 3d": 19, "Sb 5s": 13, "Pd 4d": 8, "the rest": 4}, "states_at_the_fermi_level_per_eV_per_atom_of_its_element": {"Ni 3d": 0.31, "Pd 4d": 0.27, "Sb 5s": 0.068, "Sb 5p": 0.3}}, "structure": {"cell": {"a": 6.706, "c": 5.11}, "sites": [["Ni", "2c", "1/3", "2/3", 0], ["Pd", "1b", 0, 0, 0.5], ["Sb", "6k", 0.363, 0, 0.2648]], "relaxed_in": "r²SCAN", "starting_structure": "a calculated one from the Alexandria database"}, "ground_state": {"method": "r²SCAN", "program": "our DFT code", "energy_above_hull_meV_per_atom": 20, "magnetic_order": "none"}, "notes_on_the_results": {"notes": ["Within 1.5 eV of the Fermi level the density of states, per eV and atom and averaged over about 0.1 eV, is highest (0.67) at the lower end of that range. Within 1.5 eV of the Fermi level it is lowest (0.31) at −0.20 eV."]}, "run_times": {"this_property": ["Our DFT code, r²SCAN single point with density of states (9 atoms, 252 k-points, 1,872-point k-mesh for the density of states): 22 s on 16 vCPUs (AMD EPYC)."]}}